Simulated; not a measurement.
{"title": "A matched pair for the selective deposition of Ru: RuCpEt(CO)₂, with no inhibitor, on W(110) and on SiO₂", "precursor": "RuCpEt(CO)₂ [dicarbonyl(cyclopentadienyl)(ethyl)ruthenium]", "co-reactant": "H₂ [hydrogen]", "series": ["Selective deposition: RuCpEt(CO)₂ [dicarbonyl(cyclopentadienyl)(ethyl)ruthenium], with no inhibitor, on two surfaces. The first is each member in turn, and the second is amorphous SiO₂ with 4.1 OH per nm²", "Selective deposition: each precursor, with no inhibitor, on two surfaces. The first is bare W(110), and the second is amorphous SiO₂ with 4.1 OH per nm²"], "method": "Plane-wave PAW DFT, on periodic slabs. Learned potentials quenched any glass and proposed the poses and paths, and r²SCAN+rVV10 refined the lowest, so it gives the structures, bond lengths and charges. The other functionals' energies are single points on those structures, with hybrids only where the slab has a gap. A lower pose or path may exist, and only a few sorts of first reaction were searched.", "known_errors": "Such calculations failed our test of whether they predict a measured selectivity. A kinetic rule, which we fixed beforehand, turned their energies into a call of growth on one surface, on the other, or with no selectivity. It was right for 22 of 50 published cases (44%), where always saying “no selectivity” is right for 25. Of the 25 selective cases it got 6 and had 3 backwards, and it called 9 of the other 25 selective. Where all the functionals agreed it was right for 19 of 38. On 24 further cases it got 11, as does that same guess. This tests the slabs, the energies and that rule together, and says nothing of any one energy's accuracy. The simpler comparisons of rates that are given here weren't tested themselves, and neither they nor the methods' agreement should be read as a forecast of whether or where a film grows. Each surface is one small, ideal patch, which is taken to stay as it is. A rate is that of the most reactive site that was found, however scarce, so a face with few such sites can seem as reactive as one with many. Steps, grain boundaries, dirt, later reactions, the precursor's decomposition in the gas and the growth of nuclei are left out, so a ratio of first steps' rates isn't a film's selectivity. This method's transition states missed our check against measurements: r²SCAN+rVV10 put 18 of 19, mostly of small molecules on silicon and metals, lower against the gas than experiments do, and was off by 0.38 eV on average (76% of their mean size, or 3.7 decades in a rate at 250 °C), and rev-vdW-DF2 by 0.30 eV (59%). A second check judged r²SCAN+rVV10's mean errors by pass marks that we fixed beforehand. Its measurements are mostly of small molecules, and its desorptions mostly of weakly bound ones, near 200 K. The 55 free-energy barriers to desorption from metals were 22% off, mostly too high, which passes, but is no better than guessing one value for all (rev-vdW-DF2 was 30% off, mostly too low, and misses). Without Au and Ag r²SCAN+rVV10's error is 32%, which would miss. The 31 on bare oxides and graphite were 18% off, which passes (rev-vdW-DF2 was 29% off, and misses). The 20 prefactors of desorption were 1.5 decades off, mostly too high, which only just passes, but is no better than guessing one value for all. The 16 free-energy barriers to a first reaction on metals were 26% off, mostly too low, which misses (rev-vdW-DF2 was 26% off, mostly too low, and misses). The 14 free-energy barriers to a layer's decomposition on metals were 51% off, mostly too high, which misses, and is no better than guessing one value for all (rev-vdW-DF2 was 50% off, and misses). The worst was four times too high, in a perfect layer that left its fragments no free site, and 3 more layers gave no value. The 10 chances that a precursor reacts at a collision were 4.2 decades off, too high in 8, which misses, and is no better than guessing one value for all (rev-vdW-DF2 was 4.0 decades off, too high in 8, and misses). About half of those references are our estimates from the dose that saturates a face, whereas the calculation is for its best site. The 12 chances that H₂ or CH₄ reacts at a collision with a metal were 1.6 decades off, too high in 12, which passes (rev-vdW-DF2 was 1.0 decades off, too high in 10, and passes). The 43 full layers' densities were 27% off, which misses. On metals the outcome was right for 42 of 43 molecules that react on heating, and 18 of 27 that leave whole, which misses. Another 5 of its slowest cases hadn't ended. No rate was checked for a precursor of Mo, Ru or Hf, on a native oxide, or for any precursor on a layer. The SiO₂ slab isn't in its lowest form. The values here count from the slab as it was prepared, unless they say otherwise.", "definitions": "Energies are electronic ones, in eV, with no zero-point term. A binding energy, a top and a reaction energy count from the surface and the molecule apart, and are negative where they lie lower. A reaction's top is its highest saddle, or what stands in for one, and its products may lie higher still. Its barrier is that top above the whole molecule's bound state, as it's given. No barrier was searched between that state and the gas or a path's start, so the desorption barrier is taken as the binding's size. A reaction's values are those of the site where its path was followed, and its product may lie lower at another. A table of the fastest reaction's rates takes each method's own fastest at each temperature. A star marks what is bound to the surface, and ·H a molecule or ligand that has taken up a hydrogen.", "rates": {"about": "Rates are by transition-state theory, from each named method's energies on r²SCAN+rVV10's structures, with a value for each temperature. The spread is the range of the methods' logarithms. rev-vdW-DF2 and optB88-vdW are close kin, so their agreement shows little. Gases are ideal, with their translation, rigid rotation, symmetry number and spin. Calculated vibrations are r²SCAN+rVV10's harmonic ones, of the whole molecule and of the surface's light atoms that it engages. A small imaginary one counts as real, and any under 50 cm⁻¹ is raised to that. Estimated vibrations come from a rule of ours, which turns a gas's rigid motions into soft vibrations and is fitted to calculated ones, so their prefactors are only typical ones. On 919 calculated states, most of them outside that fit, it misses the free energy's thermal part by 12% on average (about 13-fold in a rate at 280 °C), and by far more with bulky ligands, so it's shifted to match a like calculated state where there is one. Where H₂ meets a precursor's fragment, the estimate for a top or an added product is instead the median of the like calculated ones, which misses those by 7% on average. Every site is taken to cover 0.2 nm², to match the calculated one, to ignore its neighbours and to trap each molecule that strikes it while it's empty. Desorption follows from that by detailed balance. “At once” marks a constant over kT/h, about 10¹³ s⁻¹, where this theory fails and no spread is given. A reaction's rate is how fast an unreacted site is converted for good, if that were its only reaction. A product can fall back until its by-product leaves, or until a further step uses it up, which is assumed to take a second. Only the time that a site spends unreacted is counted, so a rate can exceed that step's. An H atom that splits off an arriving molecule on a metal is assumed not to return. The rate includes the wait for a molecule, so it can't exceed the collisions, and methods that all reach that limit may still differ on the barrier. Tunnelling, other conformers and a weakly bound molecule's free gliding are left out, so the spread isn't the whole error. These are single steps on an ideal face, and not rates of growth.", "celsius": [150, 250, 350], "pressures_Pa": {"precursor": 10, "co-reactant": 100}}, "surfaces": {"W(110)": {"is": "bare W(110)", "work_function_eV": {"r²SCAN+rVV10": 4.99}}, "SiO₂": {"is": "amorphous SiO₂ with 4.1 OH per nm²", "note": "This is one patch of 1.5 nm² of one glass, whose sites differ from each other and from other patches'. It has strained small rings, and hollows about 5 Å deep.", "slab's_band_edges_from_the_vacuum_eV": {"r²SCAN+rVV10": {"highest_filled": -8.15, "lowest_empty": -1.93}, "HSE06-D3(BJ)": {"highest_filled": -9.09, "lowest_empty": -1.75}}}}, "precursor_on_the_clean_surfaces": {"W(110)": {"cell": "1.13 nm², 64 atoms before the gas, 3×3 k-points and 540 eV", "whole_molecule": {"held_by": "7 bonds between its C and the face's W, 3 bonds between its Ru and the face's W, 3 bonds between its O and the face's W and 1 bond between its H and the face's W", "shortest_distances_Å": {"its C to the face's W": 2.05, "its Ru to the face's W": 2.76, "its O to the face's W": 2.15}, "its_most_stretched_bond": "C–O, by 18%", "bader_charge_of_the_bound_molecule_e": -2.31, "binding_energy_eV": {"r²SCAN+rVV10": -4.51, "rev-vdW-DF2": -3.9, "optB88-vdW": -3.64, "spread": "0.87 eV (19%)"}, "vibrations": "calculated", "desorption": {"log10_prefactor_per_second_at_250_C": 20.9, "log10_rate_constant_per_second": {"r²SCAN+rVV10": [-33.3, -22.9, -15.9], "rev-vdW-DF2": [-26.0, -17.0, -10.9], "optB88-vdW": [-22.9, -14.5, -8.8], "spread": [10.4, 8.4, 7.1]}}}, "fastest_reaction_by_r²SCAN+rVV10_at_250_C": {"equation": "RuCpEt(CO)₂ → C₉H₉O₂Ru* + H*, by C–H scission", "doubts": ["Some of these results are doubtful; see the notes after them."], "sort": "scission of one of its C–H bonds", "lengths_at_its_top_Å": {"C–H, parting": 1.52}, "bader_charge_of_the_gas's_atoms_at_its_end_e": -3.01, "barrier_eV": {"r²SCAN+rVV10": 0.17, "rev-vdW-DF2": 0.17, "optB88-vdW": 0.21, "spread": "0.04 eV (24%)"}, "top_eV": {"r²SCAN+rVV10": -4.34, "rev-vdW-DF2": -3.73, "optB88-vdW": -3.43, "spread": "0.91 eV (21%)"}, "reaction_energy_eV": {"r²SCAN+rVV10": -5.25, "rev-vdW-DF2": -4.57, "optB88-vdW": -4.3, "spread": "0.95 eV (18%)"}, "vibrations": "calculated", "log10_prefactor_per_second_at_250_C": 13.1, "notes_on_the_results": {"doubts": ["Its reaction energy is that of a lower form of the product, to which no way was calculated."]}}, "log10_rate_of_the_fastest_reaction_per_site_per_second": {"r²SCAN+rVV10": [4.2, 4.2, 4.1], "rev-vdW-DF2": [4.2, 4.2, 4.1], "optB88-vdW": [4.2, 4.2, 4.1], "spread": [0.0, 0.0, 0.0]}, "other_reactions": [{"equation": "RuCpEt(CO)₂ → Ru(C₅H₅)Et(CO)* + CO*", "doubts": ["Some of these results are doubtful; see the notes after them."], "r²SCAN+rVV10": {"top_eV": -4.26, "reaction_energy_eV": -5.11}, "notes_on_the_results": {"doubts": ["Its saddle is DFT's version of a proposed path's top, and wasn't joined to the reactants and the product, so a higher one may lie on the way."]}}, {"equation": "RuCpEt(CO)₂ → Ru(C₅H₅)(CO)₂* + Et*", "doubts": ["Some of these results are doubtful; see the notes after them."], "r²SCAN+rVV10": {"top_eV": -3.99, "reaction_energy_eV": -5.75}, "notes_on_the_results": {"doubts": ["Its reaction energy is that of a lower form of the product, to which no way was calculated."]}}]}, "SiO₂": {"cell": "1.45 nm², 101 atoms before the gas, 1×1 k-points and 540 eV", "doubts": ["Some of these results are doubtful; see the notes after them."], "whole_molecule": {"held_by": "2 hydrogen bonds between its O and the face's H", "shortest_distances_Å": {"its O to the face's H": 1.78}, "bader_charge_of_the_bound_molecule_e": 0.03, "binding_energy_eV": {"r²SCAN+rVV10": -1.08, "rev-vdW-DF2": -0.96, "optB88-vdW": -1.32, "HSE06-D3(BJ)": -1.16, "ωB97M-V": -1.03, "spread": "0.36 eV (33%)"}, "vibrations": "calculated", "desorption": {"log10_prefactor_per_second_at_250_C": 19.2, "log10_rate_constant_per_second": {"r²SCAN+rVV10": [7.8, 10.0, 11.4], "rev-vdW-DF2": [9.1, 11.1, 12.4], "optB88-vdW": [4.9, 7.6, 9.5], "HSE06-D3(BJ)": [6.8, 9.2, 10.8], "ωB97M-V": [8.3, 10.4, 11.8], "spread": [4.2, 3.5, 2.9]}}}, "fastest_reaction_by_r²SCAN+rVV10_at_250_C": {"equation": "O–H* + RuCpEt(CO)₂ → O–Ru(C₅H₅)(CO)₂* + C₂H₆", "doubts": ["Its top is the highest structure on the lowest way through all that DFT's search calculated, and may be no true saddle.", "Some of these results are doubtful; see the notes after them."], "sort": "exchange of its Et with the face's O–H", "lengths_at_its_top_Å": {"O–H, parting": 1.42, "Ru–C, parting": 2.34, "H–C, forming": 1.39, "Ru–O, forming": 3.1}, "barrier_eV": {"r²SCAN+rVV10": 1.19, "rev-vdW-DF2": 1.11, "optB88-vdW": 1.16, "HSE06-D3(BJ)": 1.22, "ωB97M-V": 1.09, "spread": "0.13 eV (11%)"}, "top_eV": {"r²SCAN+rVV10": 0.11, "rev-vdW-DF2": 0.14, "optB88-vdW": -0.16, "HSE06-D3(BJ)": 0.06, "ωB97M-V": 0.06, "spread": "0.30 eV (273%)"}, "reaction_energy_with_the_by_product_in_the_gas_eV": {"r²SCAN+rVV10": -1.17, "rev-vdW-DF2": -1.12, "optB88-vdW": -1.42, "HSE06-D3(BJ)": -1.27, "ωB97M-V": -1.4, "spread": "0.30 eV (26%)"}, "desorption_barrier_of_the_by_product_eV": {"r²SCAN+rVV10": 0.19, "rev-vdW-DF2": 0.16, "optB88-vdW": 0.24, "HSE06-D3(BJ)": 0.19, "ωB97M-V": 0.19, "spread": "0.08 eV (42%)"}, "vibrations": "calculated", "log10_prefactor_per_second_at_250_C": 14.1, "notes_on_the_results": {"doubts": ["An approximate top stands in for its transition state, so its rate is rough."]}}, "log10_rate_of_the_fastest_reaction_per_site_per_second": {"r²SCAN+rVV10": [-2.1, -2.0, -1.8], "rev-vdW-DF2": [-2.5, -2.2, -2.0], "optB88-vdW": [1.0, 0.6, 0.4], "HSE06-D3(BJ)": [-1.5, -1.5, -1.4], "ωB97M-V": [-1.5, -1.4, -1.4], "spread": [3.5, 2.8, 2.4]}, "other_reactions": [{"equation": "O–H* + RuCpEt(CO)₂ → O–RuEt(CO)₂* + CpH", "doubts": ["Some of these results are doubtful; see the notes after them."], "r²SCAN+rVV10": {"top_eV": 0.49, "reaction_energy_with_the_by_product_in_the_gas_eV": 1.08, "the_same_with_the_product_settled_to_a_lower_form_which_the_rates_do_not_use_eV": 0.85}, "notes_on_the_results": {"doubts": ["Its rate has the by-product leave before the product takes its settled form, which has more bonds to the face. If the two go together, the reaction may last more readily than its rate says, by up to 2.1 decades in r²SCAN+rVV10 at 250 °C."]}}, {"equation": "RuCpEt(CO)₂ → Ru(C₅H₅)Et(CO)* + CO", "r²SCAN+rVV10": {"top_eV": 1.34, "reaction_energy_with_the_by_product_in_the_gas_eV": 1.46, "the_same_with_the_product_settled_to_a_lower_form_which_the_rates_do_not_use_eV": 1.31}}], "notes_on_the_results": {"doubts": ["D3's coefficients for Ru switch near these structures, by a step of about 0.08 eV for each such atom, so HSE06-D3(BJ)'s values are less sure."]}}}, "co_reactant_on_the_clean_surface": {"W(110)": {"cell": "1.13 nm², 64 atoms before the gas, 3×3 k-points and 510 eV", "doubts": ["Some of these results are doubtful; see the notes after them."], "whole_molecule": {"held_by": "2 bonds between its H and the face's W", "shortest_distances_Å": {"its H to the face's W": 1.87}, "its_most_stretched_bond": "H–H, by 21%", "bader_charge_of_the_bound_molecule_e": -0.18, "binding_energy_eV": {"r²SCAN+rVV10": -0.57, "rev-vdW-DF2": -0.42, "optB88-vdW": -0.35, "spread": "0.22 eV (39%)"}, "vibrations": "calculated", "desorption": {"log10_prefactor_per_second_at_250_C": 14.7, "log10_rate_constant_per_second": {"r²SCAN+rVV10": [8.5, 9.7, 10.5], "rev-vdW-DF2": [10.3, 11.1, 11.7], "optB88-vdW": [11.1, 11.8, 12.3], "spread": [2.6, 2.1, 1.8]}}}, "fastest_reaction_by_r²SCAN+rVV10_at_250_C": {"equation": "H₂ → H* + H*", "sort": "scission of its H–H bond", "lengths_at_its_top_Å": {"H–H, parting": 1.04}, "bader_charge_of_the_gas's_atoms_at_its_end_e": -0.98, "barrier_eV": {"r²SCAN+rVV10": 0.03, "rev-vdW-DF2": 0.04, "optB88-vdW": 0.05, "spread": "0.02 eV"}, "top_eV": {"r²SCAN+rVV10": -0.55, "rev-vdW-DF2": -0.38, "optB88-vdW": -0.3, "spread": "0.25 eV (45%)"}, "reaction_energy_eV": {"r²SCAN+rVV10": -1.77, "rev-vdW-DF2": -1.44, "optB88-vdW": -1.34, "spread": "0.43 eV (24%)"}, "vibrations": "calculated"}, "log10_rate_of_the_fastest_reaction_per_site_per_second": {"r²SCAN+rVV10": [6.3, 6.2, 6.2], "rev-vdW-DF2": [6.3, 6.2, 6.1], "optB88-vdW": [6.2, 6.2, 6.1], "spread": [0.1, 0.0, 0.1]}, "notes_on_the_results": {"doubts": ["The bound molecule has a bond far longer than in the gas (H–H, by 21%), so it's only loosely called whole."]}}}, "co_reactant_on_what_the_precursor_leaves_at_250_C": {"SiO₂": {"the_fragment": "It's the product of O–H* + RuCpEt(CO)₂ → O–Ru(C₅H₅)(CO)₂* + C₂H₆. The fragment is taken as given. By r²SCAN+rVV10 at 250 °C and 10 Pa it forms at 10^-2.0 s⁻¹ for each site. That first reaction has doubts of its own. An atom that is called the face's may be the fragment's.", "cell": "1.45 nm², 115 atoms before the gas, 1×1 k-points and 540 eV", "whole_molecule": {"held_by": "no bond or hydrogen bond, going by distances", "shortest_distances_Å": {"its H to the face's H": 2.19}, "bader_charge_of_the_bound_molecule_e": 0.01, "binding_energy_eV": {"r²SCAN+rVV10": -0.1, "rev-vdW-DF2": -0.09, "optB88-vdW": -0.11, "HSE06-D3(BJ)": -0.11, "ωB97M-V": -0.1, "spread": "0.02 eV (20%)"}, "vibrations": "calculated", "desorption": {"log10_rate_constant_per_second": {"r²SCAN+rVV10": ["at once", "at once", "at once"], "rev-vdW-DF2": ["at once", "at once", "at once"], "optB88-vdW": ["at once", "at once", 13.1], "HSE06-D3(BJ)": ["at once", "at once", 13.1], "ωB97M-V": ["at once", "at once", "at once"]}}}, "fastest_reaction_by_r²SCAN+rVV10_at_250_C": {"equation": "Ru(C₅H₅)(CO)₂* + H₂ → RuH(C₅H₅)(CO)₂* + H*, with that H on an atom that held the fragment, and then RuC₇H₆O₂ leaves to the gas", "doubts": ["Some of these results are doubtful; see the notes after them."], "sort": "scission of its H–H bond across the fragment's bond to the face", "lengths_at_its_top_Å": {"H–H, parting": 0.76, "H–O, forming": 2.11, "Ru–H, forming": 2.37}, "barrier_eV": {"r²SCAN+rVV10": 1.15, "rev-vdW-DF2": 1.13, "optB88-vdW": 1.13, "HSE06-D3(BJ)": 1.19, "ωB97M-V": 1.19, "spread": "0.06 eV (5%)"}, "top_eV": {"r²SCAN+rVV10": 1.06, "rev-vdW-DF2": 1.04, "optB88-vdW": 1.02, "HSE06-D3(BJ)": 1.08, "ωB97M-V": 1.09, "spread": "0.07 eV (7%)"}, "reaction_energy_with_the_by_product_in_the_gas_eV": {"r²SCAN+rVV10": 0.25, "rev-vdW-DF2": 0.29, "optB88-vdW": 0.64, "HSE06-D3(BJ)": 0.24, "ωB97M-V": 0.35, "spread": "0.40 eV (160%)"}, "desorption_barrier_of_the_by_product_eV": {"r²SCAN+rVV10": 0.9, "rev-vdW-DF2": 0.83, "optB88-vdW": 1.1, "HSE06-D3(BJ)": 1.02, "ωB97M-V": 0.96, "spread": "0.27 eV (30%)"}, "vibrations": "calculated", "log10_prefactor_per_second_at_250_C": 12.0, "notes_on_the_results": {"doubts": ["Its by-product was taken away and the rest relaxed. A short scan of any bond that held it met nothing harder than the reaction itself, but no saddle was searched for, so the rate is an upper limit."]}}, "log10_rate_of_the_fastest_reaction_per_site_per_second": {"r²SCAN+rVV10": [-8.7, -6.1, -4.4], "rev-vdW-DF2": [-8.5, -6.0, -4.2], "optB88-vdW": [-8.3, -5.8, -4.1], "HSE06-D3(BJ)": [-8.9, -6.3, -4.5], "ωB97M-V": [-9.0, -6.4, -4.6], "spread": [0.7, 0.6, 0.5]}, "other_reactions": [{"equation": "Ru(C₅H₅)(CO)₂* + H₂ → RuH(CO)₂* + CpH", "r²SCAN+rVV10": {"top_eV": 1.81, "reaction_energy_with_the_by_product_in_the_gas_eV": 1.3}, "notes_on_the_results": {"doubts": ["At its path's end the fragment's metal has lost its last bond to the face, which the equation doesn't show."]}}]}}, "comparison": {"about": "These are calculated steps on ideal slabs, and no forecast of whether or where a film grows, even where the methods agree. A rule that we built on such steps called 22 of 50 published cases of selective deposition rightly (44%), where always saying “no selectivity” gets 25. What follows comes from the same states as the rates above. The precursor's uptake is how often an empty site gains it for at least a second. Where the bound molecule stays that long, every collision is assumed to count, less any that a calculated saddle before that state turns back. Otherwise it's the collisions times the chance of its likeliest reaction that leaves its central atom there. It has a range where a product can fall back or carry that atom off, or where the whole molecule, if it ignored its neighbours, would fill most sites but leaves within a second, as the further step that uses that state up takes a second or no time. Where r²SCAN+rVV10 has a by-product leave within that second, its calculated exit is the further step, and gives no range.", "log10_of_the_precursor's_uptake_on_W(110)_over_that_on_SiO₂": {"r²SCAN+rVV10": [6.3, 6.1, 5.9], "rev-vdW-DF2": [6.7, 6.4, 6.2], "optB88-vdW": [3.1, 3.5, 3.8], "spread": [3.6, 2.9, 2.4]}, "at_250_C": "By r²SCAN+rVV10, on W(110) the precursor binds by 4.5 eV and stays, and is assumed to be taken up at every collision, which is an upper limit, as any barrier on its way in is left out. On SiO₂ the precursor is taken up by reacting (O–H* + RuCpEt(CO)₂ → O–Ru(C₅H₅)(CO)₂* + C₂H₆), at very roughly 10^-2 s⁻¹. On SiO₂ the top is approximate, so the rate is rough. Its calculated uptake is at least tenfold faster on W(110) by all 3 methods. It's over 1 s⁻¹ on both by optB88-vdW."}, "run_times": {"about": "Measured hours of all the calculations that this pair draws on, most of which other records share. A card is a GPU.", "programs": ["dft", "dft", "PET-MAD-S 1.6.0", "simple-dftd3 1.7"], "r²SCAN+rVV10": {"core_hours": 794.43, "card_hours": 0.09}, "rev-vdW-DF2": {"core_hours": 48.94}, "optB88-vdW": {"core_hours": 42.3}, "HSE06-D3(BJ)": {"core_hours": 2.03, "card_hours": 0.11}, "ωB97M-V": {"core_hours": 4.29, "card_hours": 0.27}, "searches, and other runs": {"core_hours": 196.75, "card_hours": 0.25}}}